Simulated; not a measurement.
{"formula": "TaRuAs", "space_group": "F-43m", "property": "point defect", "of": {"defect": "S on As's site"}, "method": {"name": "HSE06 supercell at one k-point, with the atoms held where r²SCAN left them after a search in PBEsol, and corrected for its size", "program": "VASP 6.6.1, with our DFT code for the band gap and the permittivities, and pydefect 0.10.1 for the correction"}, "notes": ["Charges from +1 to −1 were calculated, in a supercell of 48 atoms whose images lie 10.3 Å apart. There, at one mean-value k-point, away from Γ, VASP relaxed ten defect structures with PBEsol, and then, with r²SCAN, the best at each charge that the defect held. A relaxation stops, often at its first step in the second functional, once it is predicted to gain under 4 meV more in the first or 8 meV in the second, and that gain is counted. One that runs out of steps may have up to 50 meV left. The size correction (after Kumagai and Oba) uses a static permittivity of 29.", "Only the nearest neighbours are listed, so longer bonds may be left out.", "A shallow level's depth isn't the hybrid's own, since the model takes its mass and permittivity from the study in r²SCAN."], "caution": "Some of these results are doubtful; see the notes after them.", "structure": {"cell": {"a": 5.934}, "sites": [["Ta", "4a", 0, 0, 0], ["Ru", "4c", 0.25, 0.25, 0.25], ["As", "4b", 0.5, 0.5, 0.5]], "relaxed_in": "r²SCAN", "starting_structure": "a calculated one from the Alexandria database"}, "values": {"host_band_gap_eV": 1.33, "stable_charges": [1, 0], "transition_levels": [{"charges": "+1/0", "above_valence_band_eV": 1.33, "below_conduction_band_eV": 0.0, "kind": "shallow donor"}]}, "ground_state": {"method": "r²SCAN", "program": "our DFT code", "energy_above_hull_meV_per_atom": 0, "magnetic_order": "none"}, "notes_on_the_results": {"notes": ["VASP then ran HSE06 on two of the defect's structures and on the perfect cell, with the atoms held. Those are the states that were stable in r²SCAN or might become so, and the hybrid hasn't tested any other charge. The valence-band top is the perfect cell's highest level, moved by r²SCAN's step from its k-point to the true top, and the gap of 1.3 eV is HSE06's by our DFT code. These values leave out spin–orbit coupling, which narrows the ground state's gap by 0.02 eV.", "As the Fermi level rises through the gap, the defect's charge goes from +1 to 0. (+1/0) is shallow: no deeper state of its electron was found, and a hydrogen-like model with a calculated band mass of 0.32 free-electron masses binds it by under 0.01 eV. No negative state was found to be stable in the gap.", "Counting from the valence-band top, the study from r²SCAN's energies, in the same gap, has (+1/0) shallow, under 0.01 eV from the conduction-band bottom by a hydrogen-like model.", "At a charge of +1, it has 4 Ru at 2.52 Å and 6 Ta at 2.98 Å, where As had 4 Ru at 2.57 Å and 6 Ta at 2.97 Å.", "This method can miss carriers that trap themselves on low-spin Co in its oxides, so it may miss one on Ru here, and a shallow level may in truth be deep. At a charge of −1 the extra electrons spread widely from each of the search's usual starting structures that settled in PBEsol, whose conduction band lies too low. So four distorted starting structures were relaxed again at a k-point where that band lies 0.45 eV higher. The lowest structure that kept those electrons localised gave no such state back at the usual k-point, with its atoms held. A DX centre isn't ruled out.", "The remaining notes are on the crystal's structure and ground state.", "At its size, the gap in r²SCAN is typically 20 to 40% too narrow, by our tests, and can be under half the real one."], "on_the_method": {"known_error": "Twenty donors' levels were 0.13 eV from measured ones on average, but the eight deeper than 0.1 eV were 0.3 off and the worst 1.2."}}, "run_times": {"this_property": ["Our DFT code, r²SCAN single point (3 atoms, 6×6×6 k-mesh): 5 s on 4 vCPUs (Intel Xeon).", "Our DFT code, HSE06 single point with band energies (3 atoms, 7×7×7 k-mesh, bands at 4 k-points): 38 s on 16 vCPUs (AMD EPYC).", "Our DFT code, r²SCAN single point with band energies (3 atoms, 7×7×7 k-mesh, bands at 4 k-points): 4 s on 4 vCPUs (AMD EPYC).", "Our DFT code, r²SCAN DFPT Γ-point phonons, permittivity and Born charges with their ground state (3 atoms, 432 k-points, further k-points of its own for the field's response): 23 s on 4 vCPUs (AMD EPYC).", "pydefect, finite-size charge corrections, 12 runs: 2 to 3 s each on 4 vCPUs (AMD EPYC), summing to 32 s.", "Its runs, timed or not, include those on the perfect crystal, and the semilocal search for the defect's structures."]}}